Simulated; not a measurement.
{"formula": "ScSbO4", "space_group": "I4_1md", "property": "Bader charges", "method": {"name": "r²SCAN, with Bader's analysis of the density", "program": "our DFT code", "known_error": "In our tests on over 100 crystals, our DFT code's and VASP's mean charges of an element differed by 0.01 e in the median, and by about 0.3 e at most, in perchlorates, where our DFT code's match a calculation with all the electrons."}, "notes": ["A Bader charge is not an oxidation state: in a salt it's usually smaller, and in an alloy it also counts how the atoms share the space.", "Our own script averages the atoms' charges, and gives any maximum of the density on a bond between two like atoms of a non-metal or metalloid to those atoms.", "The values leave out spin–orbit coupling.", "The remaining notes are on the crystal's structure and ground state.", "The gap in r²SCAN is typically 20 to 30% too narrow, by our tests."], "structure": {"cell": {"a": 6.675, "c": 6.382}, "sites": [["Sc", "4a", 0, 0, 0], ["Sb", "4a", 0, 0, 0.4827], ["O", "8b", 0, 0.1926, 0.7264], ["O", "8b", 0, 0.1941, 0.2566]], "relaxed_in": "r²SCAN", "starting_structure": "a calculated one from the Open Quantum Materials Database"}, "values": {"mean_charges_e": {"Sc": 2.16, "Sb": 3.09, "O": -1.31}, "mean_basin_volumes_Å3": {"Sc": 8.3, "Sb": 9.1, "O": 13.4}}, "ground_state": {"method": "r²SCAN", "program": "our DFT code", "energy_above_hull_meV_per_atom": 23, "magnetic_order": "none"}, "notes_on_the_results": {"notes": ["The remaining notes are on the crystal's structure and ground state.", "The crystal lies 23 meV per atom above another structure of this formula, one from OQMD in space group P2_1/c."]}, "run_times": {"this_property": ["Our DFT code, r²SCAN single point with Bader charges (12 atoms, 256 k-points): 14 s on 4 vCPUs (AMD EPYC)."]}}